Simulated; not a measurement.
{"series": "Responses to fields and strains: HfO2 with 2 La on cation sites and 1 anion vacancy, in a cell of 32 formula units, as a (001) film", "what_changes": "the strain", "about": "These values are gathered from the members' own records, and the series may have further members that aren't given here. A pair of members is compared in the methods that have both. The methods disagree on it if two put it in opposite orders, each by more than any stated margin, and it's otherwise too close to tell if one is within that margin. Signs are counted likewise. A percentage is null where the mean size is within the margin. Agreement between methods doesn't show that they're right.", "quantities": [{"quantity": "the polar phase's static permittivity normal to the film", "methods_and_checks": ["DFT, for one domain at 0 K, from structures that the learned potential PET-MAD proposed. Each functional has its own relaxations. Against measurements, the static permittivity of stress-free cells in r²SCAN+rVV10 had errors of −31 to +145% (8 values) in HfO2 and its alloys and −11 to +27% (6 values) in ZrO2 and its alloys."], "members": [{"member": "-3%", "r²SCAN+rVV10": 23.0, "r²SCAN": 23.5, "PBEsol": 23.9, "LDA": 23.2}, {"member": "-2%", "r²SCAN+rVV10": 23.2, "r²SCAN": 23.4, "PBEsol": 23.7, "LDA": 22.7}, {"member": "-1%", "r²SCAN+rVV10": 22.7, "r²SCAN": 23.2, "PBEsol": 23.6, "LDA": 22.4}, {"member": "0%", "r²SCAN+rVV10": 23.0, "r²SCAN": 23.8, "PBEsol": 24.0, "LDA": 22.6}, {"member": "1%", "r²SCAN+rVV10": 23.8, "r²SCAN": 24.9, "PBEsol": 24.8, "LDA": 23.1}, {"member": "2%", "r²SCAN+rVV10": 25.1, "r²SCAN": 27.0, "PBEsol": 26.4, "LDA": 24.1}, {"member": "3%", "r²SCAN+rVV10": 28.4, "PBEsol": 30.3, "LDA": 25.9}], "agreement": {"margin": 0.3, "all methods": {"on_each_member's_sign": {"agree": 7, "disagree": 0}, "on_each_pair's_order": {"agree": 14, "disagree": 0, "too_close_to_tell": 7}}, "PBEsol against r²SCAN+rVV10": {"on_each_member's_sign": {"agree": 7, "disagree": 0}, "on_each_pair's_order": {"agree": 15, "disagree": 0, "too_close_to_tell": 6}, "mean_difference": 1.07, "mean_absolute_difference_as_percent_of_the_mean_size": 4.4, "mean_absolute_difference_in_changes_between_members_as_percent_of_their_mean_size": 23.1}, "LDA against r²SCAN+rVV10": {"on_each_member's_sign": {"agree": 7, "disagree": 0}, "on_each_pair's_order": {"agree": 14, "disagree": 0, "too_close_to_tell": 7}, "mean_difference": -0.743, "mean_absolute_difference_as_percent_of_the_mean_size": 3.3, "mean_absolute_difference_in_changes_between_members_as_percent_of_their_mean_size": 44.3}, "r²SCAN against r²SCAN+rVV10": {"on_each_member's_sign": {"agree": 6, "disagree": 0}, "on_each_pair's_order": {"agree": 9, "disagree": 0, "too_close_to_tell": 6}, "mean_difference": 0.833, "mean_absolute_difference_as_percent_of_the_mean_size": 3.6, "mean_absolute_difference_in_changes_between_members_as_percent_of_their_mean_size": 72.6}}}, {"quantity": "the polar phase's e33, in C/m²", "methods_and_checks": ["DFT, for one domain at 0 K, from structures that the learned potential PET-MAD proposed. Each functional has its own relaxations. Signs are for an axis along the polarisation, as counted from the fluorite structure. This quantity wasn't checked against measurements in HfO2 or ZrO2."], "members": [{"member": "-3%", "r²SCAN+rVV10": -0.29, "r²SCAN": -0.03, "PBEsol": -0.25, "LDA": -0.5}, {"member": "-2%", "r²SCAN+rVV10": -0.87, "r²SCAN": -0.73, "PBEsol": -0.87, "LDA": -1.08}, {"member": "-1%", "r²SCAN+rVV10": -1.18, "r²SCAN": -1.04, "PBEsol": -1.14, "LDA": -1.31}, {"member": "0%", "r²SCAN+rVV10": -1.45, "r²SCAN": -1.35, "PBEsol": -1.39, "LDA": -1.53}, {"member": "1%", "r²SCAN+rVV10": -1.74, "r²SCAN": -1.71, "PBEsol": -1.68, "LDA": -1.77}, {"member": "2%", "r²SCAN+rVV10": -2.12, "r²SCAN": -2.29, "PBEsol": -2.06, "LDA": -2.05}, {"member": "3%", "r²SCAN+rVV10": -2.94, "PBEsol": -2.98, "LDA": -2.43}], "agreement": {"margin": 0.015, "all methods": {"on_each_member's_sign": {"agree": 7, "disagree": 0}, "on_each_pair's_order": {"agree": 21, "disagree": 0}}, "PBEsol against r²SCAN+rVV10": {"on_each_member's_sign": {"agree": 7, "disagree": 0}, "on_each_pair's_order": {"agree": 21, "disagree": 0}, "mean_difference": 0.0314, "mean_absolute_difference_as_percent_of_the_mean_size": 2.8, "mean_absolute_difference_in_changes_between_members_as_percent_of_their_mean_size": 4.0}, "LDA against r²SCAN+rVV10": {"on_each_member's_sign": {"agree": 7, "disagree": 0}, "on_each_pair's_order": {"agree": 21, "disagree": 0}, "mean_difference": -0.0114, "mean_absolute_difference_as_percent_of_the_mean_size": 11.7, "mean_absolute_difference_in_changes_between_members_as_percent_of_their_mean_size": 25.6}, "r²SCAN against r²SCAN+rVV10": {"on_each_member's_sign": {"agree": 6, "disagree": 0}, "on_each_pair's_order": {"agree": 15, "disagree": 0}, "mean_difference": 0.0833, "mean_absolute_difference_as_percent_of_the_mean_size": 11.0, "mean_absolute_difference_in_changes_between_members_as_percent_of_their_mean_size": 20.9}}}, {"quantity": "the polar phase's d33 with its plane clamped, in pm/V", "methods_and_checks": ["DFT, for one domain at 0 K, from structures that the learned potential PET-MAD proposed. Each functional has its own relaxations. Signs are for an axis along the polarisation, as counted from the fluorite structure. This quantity wasn't checked against measurements in HfO2 or ZrO2."], "members": [{"member": "-3%", "r²SCAN+rVV10": -0.72, "r²SCAN": -0.04, "PBEsol": -0.64, "LDA": -1.24}, {"member": "-2%", "r²SCAN+rVV10": -2.21, "r²SCAN": -1.86, "PBEsol": -2.31, "LDA": -2.73}, {"member": "-1%", "r²SCAN+rVV10": -3.08, "r²SCAN": -2.71, "PBEsol": -3.08, "LDA": -3.42}, {"member": "0%", "r²SCAN+rVV10": -3.92, "r²SCAN": -3.63, "PBEsol": -3.91, "LDA": -4.15}, {"member": "1%", "r²SCAN+rVV10": -4.91, "r²SCAN": -4.82, "PBEsol": -4.93, "LDA": -5.01}, {"member": "2%", "note": "Its own record lists a doubt. The polar phase's softest strain has a modulus of 57 GPa in r²SCAN+rVV10, 41 GPa in r²SCAN, 52 GPa in PBEsol and 68 GPa in LDA, so the constants d that involve it are uncertain.", "r²SCAN+rVV10": -6.29, "r²SCAN": -7.03, "PBEsol": -6.4, "LDA": -6.08}, {"member": "3%", "note": "Its own record lists a doubt. The polar phase's softest strain has a modulus of 27 GPa in r²SCAN+rVV10, 19 GPa in PBEsol and 48 GPa in LDA, so the constants d that involve it are uncertain.", "r²SCAN+rVV10": -10.59, "PBEsol": -12.8, "LDA": -7.74}], "agreement": {"margin": 0.05, "all methods": {"on_each_member's_sign": {"agree": 6, "disagree": 0, "too_close_to_tell": 1}, "on_each_pair's_order": {"agree": 21, "disagree": 0}}, "PBEsol against r²SCAN+rVV10": {"on_each_member's_sign": {"agree": 7, "disagree": 0}, "on_each_pair's_order": {"agree": 21, "disagree": 0}, "mean_difference": -0.336, "mean_absolute_difference_as_percent_of_the_mean_size": 8.0, "mean_absolute_difference_in_changes_between_members_as_percent_of_their_mean_size": 18.2}, "LDA against r²SCAN+rVV10": {"on_each_member's_sign": {"agree": 7, "disagree": 0}, "on_each_pair's_order": {"agree": 21, "disagree": 0}, "mean_difference": 0.193, "mean_absolute_difference_as_percent_of_the_mean_size": 15.0, "mean_absolute_difference_in_changes_between_members_as_percent_of_their_mean_size": 29.8}, "r²SCAN against r²SCAN+rVV10": {"on_each_member's_sign": {"agree": 5, "disagree": 0, "too_close_to_tell": 1}, "on_each_pair's_order": {"agree": 15, "disagree": 0}, "mean_difference": 0.173, "mean_absolute_difference_as_percent_of_the_mean_size": 11.9, "mean_absolute_difference_in_changes_between_members_as_percent_of_their_mean_size": 21.7}}}, {"quantity": "the tetragonal phase's static permittivity normal to the film, with its fourfold axis in the film's plane", "methods_and_checks": ["DFT, for one domain at 0 K, from structures that the learned potential PET-MAD proposed. Each functional has its own relaxations. Against measurements, the static permittivity of stress-free cells in r²SCAN+rVV10 had errors of −31 to +145% (8 values) in HfO2 and its alloys and −11 to +27% (6 values) in ZrO2 and its alloys."], "members": [{"member": "-3%", "note": "In every method the tetragonal cell has distorted with the cell's own period, and only 38 to 50% of the Hf and Zr that could have eight bonds keep them. That can halve its permittivity.", "r²SCAN+rVV10": 35.8, "r²SCAN": 39.8, "PBEsol": 70.7, "LDA": 40.1}, {"member": "-1%", "note": "In every method the tetragonal cell has distorted with the cell's own period, and only 23 to 30% of the Hf and Zr that could have eight bonds keep them. That can halve its permittivity.", "r²SCAN+rVV10": 33.7, "LDA": 36.8}], "agreement": {"margin": 0.4, "all methods": {"on_each_member's_sign": {"agree": 2, "disagree": 0}, "on_each_pair's_order": {"agree": 1, "disagree": 0}}, "LDA against r²SCAN+rVV10": {"on_each_member's_sign": {"agree": 2, "disagree": 0}, "on_each_pair's_order": {"agree": 1, "disagree": 0}, "mean_difference": 3.7, "mean_absolute_difference_as_percent_of_the_mean_size": 10.6, "mean_absolute_difference_in_changes_between_members_as_percent_of_their_mean_size": 57.1}}}, {"quantity": "the monoclinic phase's static permittivity normal to the film, with its long axis (when stress-free) along the film's normal and its twofold axis in the film's plane", "methods_and_checks": ["DFT, for one domain at 0 K, from structures that the learned potential PET-MAD proposed. Each functional has its own relaxations. Against measurements, the static permittivity of stress-free cells in r²SCAN+rVV10 had errors of −31 to +145% (8 values) in HfO2 and its alloys and −11 to +27% (6 values) in ZrO2 and its alloys."], "members": [{"member": "-3%", "r²SCAN+rVV10": 15.6, "r²SCAN": 15.7, "PBEsol": 16.0, "LDA": 15.3}, {"member": "-2%", "r²SCAN+rVV10": 15.5, "r²SCAN": 15.7, "PBEsol": 15.9, "LDA": 15.2}, {"member": "-1%", "r²SCAN+rVV10": 15.5, "r²SCAN": 15.8, "PBEsol": 16.0, "LDA": 15.2}, {"member": "0%", "r²SCAN+rVV10": 15.6, "r²SCAN": 16.0, "PBEsol": 16.2, "LDA": 15.3}, {"member": "1%", "r²SCAN+rVV10": 15.8, "r²SCAN": 16.4, "PBEsol": 16.5, "LDA": 15.6}], "agreement": {"margin": 0.2, "all methods": {"on_each_member's_sign": {"agree": 5, "disagree": 0}, "on_each_pair's_order": {"agree": 2, "disagree": 0, "too_close_to_tell": 8}}, "r²SCAN against r²SCAN+rVV10": {"on_each_member's_sign": {"agree": 5, "disagree": 0}, "on_each_pair's_order": {"agree": 2, "disagree": 0, "too_close_to_tell": 8}, "mean_difference": 0.32, "mean_absolute_difference_as_percent_of_the_mean_size": 2.1, "mean_absolute_difference_in_changes_between_members_as_percent_of_their_mean_size": null}, "PBEsol against r²SCAN+rVV10": {"on_each_member's_sign": {"agree": 5, "disagree": 0}, "on_each_pair's_order": {"agree": 2, "disagree": 0, "too_close_to_tell": 8}, "mean_difference": 0.52, "mean_absolute_difference_as_percent_of_the_mean_size": 3.3, "mean_absolute_difference_in_changes_between_members_as_percent_of_their_mean_size": null}, "LDA against r²SCAN+rVV10": {"on_each_member's_sign": {"agree": 5, "disagree": 0}, "on_each_pair's_order": {"agree": 2, "disagree": 0, "too_close_to_tell": 8}, "mean_difference": -0.28, "mean_absolute_difference_as_percent_of_the_mean_size": 1.8, "mean_absolute_difference_in_changes_between_members_as_percent_of_their_mean_size": null}}}, {"quantity": "the tetragonal phase's static permittivity normal to the film, with its fourfold axis along the film's normal", "methods_and_checks": ["DFT, for one domain at 0 K, from structures that the learned potential PET-MAD proposed. Each functional has its own relaxations. Against measurements, the static permittivity of stress-free cells in r²SCAN+rVV10 had errors of −31 to +145% (8 values) in HfO2 and its alloys and −11 to +27% (6 values) in ZrO2 and its alloys."], "members": [{"member": "-2%", "note": "In every method the tetragonal cell has distorted with the cell's own period, and only 23 to 46% of the Hf and Zr that could have eight bonds keep them. That can halve its permittivity.", "r²SCAN+rVV10": 22.6, "r²SCAN": 21.7, "PBEsol": 23.9, "LDA": 23.6}, {"member": "0%", "note": "In every method the tetragonal cell has distorted with the cell's own period, and only 19 to 23% of the Hf and Zr that could have eight bonds keep them. That can halve its permittivity.", "r²SCAN+rVV10": 24.0, "PBEsol": 25.7, "LDA": 24.0}], "agreement": {"margin": 0.2, "all methods": {"on_each_member's_sign": {"agree": 2, "disagree": 0}, "on_each_pair's_order": {"agree": 1, "disagree": 0}}, "PBEsol against r²SCAN+rVV10": {"on_each_member's_sign": {"agree": 2, "disagree": 0}, "on_each_pair's_order": {"agree": 1, "disagree": 0}, "mean_difference": 1.5, "mean_absolute_difference_as_percent_of_the_mean_size": 6.4, "mean_absolute_difference_in_changes_between_members_as_percent_of_their_mean_size": 28.6}, "LDA against r²SCAN+rVV10": {"on_each_member's_sign": {"agree": 2, "disagree": 0}, "on_each_pair's_order": {"agree": 1, "disagree": 0}, "mean_difference": 0.5, "mean_absolute_difference_as_percent_of_the_mean_size": 2.1, "mean_absolute_difference_in_changes_between_members_as_percent_of_their_mean_size": 71.4}}}, {"quantity": "the monoclinic phase's static permittivity normal to the film, with its long axis (when stress-free) in the film's plane and its twofold axis in the film's plane", "methods_and_checks": ["DFT, for one domain at 0 K, from structures that the learned potential PET-MAD proposed. Each functional has its own relaxations. Against measurements, the static permittivity of stress-free cells in r²SCAN+rVV10 had errors of −31 to +145% (8 values) in HfO2 and its alloys and −11 to +27% (6 values) in ZrO2 and its alloys."], "members": [{"member": "2%", "r²SCAN+rVV10": 21.9, "r²SCAN": 21.6, "PBEsol": 22.0, "LDA": 20.9}, {"member": "3%", "r²SCAN+rVV10": 20.9, "r²SCAN": 21.2, "PBEsol": 21.7, "LDA": 20.8}], "agreement": {"margin": 0.2, "all methods": {"on_each_member's_sign": {"agree": 2, "disagree": 0}, "on_each_pair's_order": {"agree": 0, "disagree": 0, "too_close_to_tell": 1}}, "r²SCAN against r²SCAN+rVV10": {"on_each_member's_sign": {"agree": 2, "disagree": 0}, "on_each_pair's_order": {"agree": 1, "disagree": 0}, "mean_difference": 0.0, "mean_absolute_difference_as_percent_of_the_mean_size": 1.4, "mean_absolute_difference_in_changes_between_members_as_percent_of_their_mean_size": 60.0}, "PBEsol against r²SCAN+rVV10": {"on_each_member's_sign": {"agree": 2, "disagree": 0}, "on_each_pair's_order": {"agree": 1, "disagree": 0}, "mean_difference": 0.45, "mean_absolute_difference_as_percent_of_the_mean_size": 2.1, "mean_absolute_difference_in_changes_between_members_as_percent_of_their_mean_size": 70.0}, "LDA against r²SCAN+rVV10": {"on_each_member's_sign": {"agree": 2, "disagree": 0}, "on_each_pair's_order": {"agree": 0, "disagree": 0, "too_close_to_tell": 1}, "mean_difference": -0.55, "mean_absolute_difference_as_percent_of_the_mean_size": 2.6, "mean_absolute_difference_in_changes_between_members_as_percent_of_their_mean_size": 90.0}}}]}